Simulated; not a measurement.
{"formula": "Na3Co(CO3)(PO4)", "space_group": "P2_1", "property": "band gap and magnetic moments under pressure", "method": {"name": "r²SCAN+U (U = 2.3 eV on Co), from cells of slightly less and more volume with the shape and atoms relaxed, at 0 K", "program": "dft", "known_error": "In our tests of r²SCAN on nine mostly stiff crystals without moments, the gap's dE/d ln V was on average 1.0 eV from the measured one and its dE/dP 7 meV per GPa, though a soft crystal's error per GPa can be many times that, and those tests say nothing of a magnet's slopes."}, "notes": ["The remaining notes are on the crystal's structure and ground state.", "In our tests on oxides, the gap in r²SCAN with a U missed measured ones by 0.5 eV on average, and was about as often too wide as too narrow.", "r²SCAN+U can choose the wrong magnetic order, or give one to a crystal that really has none.", "With a U, an order of the d orbitals can distort a crystal far more than it really does."], "caution": "Some of these results are doubtful; see the notes after them.", "values": {"gap_slope_with_pressure_meV_per_GPa": -5.2, "gap_slope_with_log_volume_eV": 0.36, "least_direct_gap_slope_with_log_volume_eV": 0.35, "log_moment_slope_with_log_volume": 0.02, "hydrostatic_bulk_modulus_GPa": 68.9}, "structure": {"cell": {"a": 5.103, "b": 6.612, "c": 8.879, "beta": 90.35}, "sites": [["Na", "2a", 0.2327, 0, 0.0814], ["Na", "2a", 0.2494, 0.2514, 0.7364], ["Na", "2a", 0.2487, 0.7469, 0.7364], ["Co", "2a", 0.2176, 0.5035, 0.3561], ["C", "2a", 0.2723, 0.4997, 0.0624], ["P", "2a", 0.2969, 0.9994, 0.4135], ["O", "2a", 0.0483, 0.5031, 0.1293], ["O", "2a", 0.1613, 0.9973, 0.5671], ["O", "2a", 0.2198, 0.1859, 0.3187], ["O", "2a", 0.2226, 0.8132, 0.3166], ["O", "2a", 0.2834, 0.4991, 0.9181], ["O", "2a", 0.4024, 0.4984, 0.5598], ["O", "2a", 0.4828, 0.4965, 0.1431]], "relaxed_in": "r²SCAN+U (U = 2.3 eV on Co)", "starting_structure": "a calculated one from the Materials Project"}, "ground_state": {"method": "r²SCAN+U", "program": "dft", "energy_above_hull_meV_per_atom": 0, "band_gap_eV": 3.7, "magnetic_order": "antiferromagnetic"}, "notes_on_the_results": {"notes": ["With 2% less and more volume (steps of 0.02 in ln V), and the shape and atoms relaxed, in the same magnetic order, the pressure changes by +1.45 and −1.30 GPa, which is a bulk modulus of 68.9 GPa. Each 1% of volume changes a by 0.46%, b by 0.40% and c by 0.14%, and the angles too.", "The r²SCAN+U gap changes by −8 meV when squeezed and by +6 meV when stretched, so dE/d ln V is 0.36 eV and dE/dP is −5.2 meV per GPa.", "The gap stays direct, so the least direct gap has nearly the same slope.", "The integral of the spin density's size, which is 0.23 μB per atom, changes by −0.04% when squeezed and by +0.04% when stretched, so d ln m/d ln V is 0.02.", "A slope of under 1 eV in the volume is within the method's error, so even its sign is unsure.", "The remaining notes are on the crystal's structure and ground state.", "The crystal's structure is within 0.1 Å of space group P2_1/m.", "The crystal's relaxation began in space group P2_1/m with 26 atoms in the primitive cell, and didn't keep that symmetry."]}, "run_times": {"this_property": ["r²SCAN+U relaxation in a fixed cell, 11 runs (52 atoms, 72 k-points, spin-polarised): from 6.7 min (3 steps) to 19 min (4 steps) on 16 vCPUs (AMD EPYC), summing to 2.3 h.", "r²SCAN+U single point with band energies, 3 runs (52 atoms, 72 k-points, bands at 57 k-points, spin-polarised): 3.2 to 4.4 min each on 16 vCPUs (AMD EPYC), summing to 11 min.", "Together these used 40 vCPU-hours."]}}